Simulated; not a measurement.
{"formula": "CdSnAsP", "space_group": "I2_12_12_1", "property": "point defect", "of": {"defect": "As vacancy"}, "method": {"name": "HSE06 supercell at one k-point, with the atoms held where r²SCAN+rVV10 left them after a search in PBEsol, and corrected for its size", "program": "VASP 6.6.1, with our DFT code for the band gap and the permittivities, and pydefect 0.10.1 for the correction", "known_error": "Seven anion vacancies' levels were 0.5 eV from measured ones on average."}, "notes": ["Charges from +3 to −1 were calculated, in a supercell of 48 atoms whose images lie 11.2 Å apart. There, at one mean-value k-point, away from Γ, VASP relaxed twelve defect structures with PBEsol, and then, with r²SCAN+rVV10, the best at each charge that the defect held. A relaxation stops, often at its first step in the second functional, once it is predicted to gain under 4 meV more in the first or 8 meV in the second, and that gain is counted. One that runs out of steps may have up to 50 meV left. The size correction (after Kumagai and Oba) uses a static permittivity of 13.5 to 14.3 by axis, from our DFT code's perturbation theory with r²SCAN. That functional gives this crystal a direct gap of only 0.42 eV, so the permittivity is a rough one, from a coarse k-mesh that avoids the points of high symmetry."], "caution": "Some of these results are doubtful; see the notes after them.", "values": {"host_band_gap_eV": 0.75, "stable_charges": [0, -1], "transition_levels": [{"charges": "0/-1", "above_valence_band_eV": null, "below_conduction_band_eV": null}]}, "structure": {"cell": {"a": 5.967, "b": 6.04, "c": 11.78}, "sites": [["Cd", "4c", 0, 0.25, 0.1157], ["Sn", "4c", 0, 0.25, 0.6237], ["As", "4a", 0.2479, 0, 0.25], ["P", "4b", 0.25, 0.5122, 0]], "relaxed_in": "r²SCAN+rVV10", "starting_structure": "a calculated one, made by putting other elements into a structure from the Materials Project or the Crystallography Open Database and relaxing it with the learned potential PET-OMat"}, "ground_state": {"method": "r²SCAN+rVV10", "program": "our DFT code", "energy_above_hull_meV_per_atom": 4, "magnetic_order": "none"}, "notes_on_the_results": {"notes": ["VASP then ran HSE06 on two of the defect's structures and on the perfect cell, with the atoms held. Those are the states that were stable in r²SCAN or might become so, and the hybrid hasn't tested any other charge. The valence-band top is the perfect cell's highest level, moved by r²SCAN's step from its k-point to the true top, and the gap of 0.7 eV is HSE06's by our DFT code. These values leave out spin–orbit coupling, which narrows the ground state's gap by 0.04 eV.", "A carrier that is widely spread in r²SCAN isn't shown to be localised in the hybrid. In so small a cell its exchange with itself and the size correction then make its level too deep, so that isn't settled. In our tests such acceptors came out 0.15 to 0.35 eV deeper than measured.", "As the Fermi level rises through the gap, the defect's charge goes from 0 to −1. (0/−1) isn't settled, and came out 0.57 eV above the valence-band top and 0.18 eV below the conduction-band bottom. No positive state was found to be stable in the gap.", "Counting from the valence-band top, the study from r²SCAN+rVV10's energies, in the same gap, has (0/−1) at 0.30 eV.", "At a charge of 0, with one unpaired electron and 40% of the atoms' spin on two Sn, its 2 nearest Sn (at first 2.60 Å away) move about 0.4 Å inwards, and its 2 nearest Cd (at first 2.64 Å away) move about 0.15 Å outwards. At a charge of −1, its 2 nearest Sn (at first 2.60 Å away) move about 0.4 Å inwards, and its 2 nearest Cd (at first 2.64 Å away) move about 0.3 Å inwards.", "Another form of this crystal is 2 meV per atom lower, so this one may be unstable to a distortion that this supercell can't hold.", "The remaining notes are on the crystal's structure and ground state.", "In r²SCAN+rVV10, a gap as narrow as this crystal's is often half the real one, or less."]}, "run_times": {"this_property": ["Our DFT code, r²SCAN single point, 2 runs (8 atoms): 11 s (48 k-points) and 15 s (200 k-points) on 4 vCPUs (AMD EPYC).", "Our DFT code, r²SCAN single point with band energies (8 atoms, 135 k-points, bands at 115 k-points): 12 s on 16 vCPUs (AMD EPYC).", "Our DFT code, r²SCAN single point with band energies, 2 runs (8 atoms, bands at 4 k-points): 9 s (5×5×5 k-mesh) and 16 s (135 k-points) on 4 vCPUs (AMD EPYC).", "Our DFT code, HSE06 single point (8 atoms, 75 k-points): 52 s on 16 vCPUs (AMD EPYC).", "Our DFT code, r²SCAN DFPT permittivity and Born charges with their ground state (8 atoms, 48 k-points): 4.8 min on 4 vCPUs (AMD EPYC).", "Our DFT code, r²SCAN DFPT Γ-point phonons with their ground state (8 atoms, 48 k-points): 12 min on 16 vCPUs (AMD EPYC).", "pydefect, finite-size charge corrections, 12 runs: 2 s each on 4 vCPUs (AMD EPYC), summing to 24 s.", "Its runs, timed or not, include those on the perfect crystal, and the semilocal search for the defect's structures."]}}